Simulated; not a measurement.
{"formula": "Hf2TiFe2Pd2As4", "space_group": "Pm", "property": "relaxed structure and formation energy", "method": {"name": "r²SCAN", "program": "dft", "known_error": "On magnetic metals in our tests, it missed measured formation enthalpies by 0.08 eV per atom and volumes by 2% on average. Its competing phases and elements may have used any of our builds. Put on one zero, their energies agreed within 0.13 meV per atom in nine of ten, but about one magnetic run in fifty ended in another state."}, "notes": ["A learned potential took the relaxation's first steps, and DFT finished it. No distortion of lower symmetry was looked for, except any that an order of spins or orbitals brings, so the crystal may be unstable against one.", "The values with spin–orbit coupling rest on a further run, with no atom moved and the spins started along c. All the others leave it out.", "The hull is built from a list of measured and predicted phases of these elements, in the same method. Most of those were relaxed by a learned potential and then loosely by DFT, which in a few left the potential's cell as it was.", "In our tests the cohesive energies of 22 transition metals missed by 0.4 eV per atom on average, and a compound carries its elements' errors in proportion.", "The states at the Fermi level are averaged over about 0.1 eV.", "A label such as Hf1 counts that element's sites, in the structure's order.", "Our list of phases has no other structure of this formula, so none was compared.", "r²SCAN puts the magnetic metals Cr, Fe and Co too low in energy beside many of their compounds, so one that has been made can seem unstable, most of all where that element is among its competing phases. In our tests, the formation energies of CoSb, Co₂P, Zr₂Co, HfCo₂, FeGe, FeSi and Cr₃Si lay about 0.1 to 0.2 eV per atom above measured ones, but those of Pt's alloys with Cr or Fe (CrPt₃, FePt, FePt₃ and Fe₃Pt) lay about as far below.", "r²SCAN can give a metal moments that are too large, or that the real one lacks, and can choose the wrong order."], "values": {"formation_energy_eV_per_atom": -0.697, "energy_above_hull_meV_per_atom": 37, "cohesive_energy_eV_per_atom": 4.92, "band_gap_eV": 0.0, "states_at_fermi_level_per_eV_per_atom": 0.17, "unenhanced_sommerfeld_coefficient_mJ_per_K2_per_mol_of_atoms": 0.4, "density_g_per_cm3": 9.25, "volume_Å3_per_atom": 16.79, "magnetic_order": "ferromagnetic", "kind_of_order_is_decided_in_this_method": true, "net_moment_μB_per_formula_unit": 4.1, "formation_energy_with_spin_orbit_eV_per_atom": -0.696, "band_gap_with_spin_orbit_eV": 0.0, "states_at_fermi_level_with_spin_orbit_per_eV_per_atom": 0.18, "dimensions_of_bonding": 3, "is_polar": true, "nearest_neighbours_Å": {"Fe–As": 2.44, "Pd–As": 2.49, "Ti–As": 2.5, "Hf–As": 2.71, "Hf–Fe": 2.71}, "neighbours": {"Hf1": "3 Fe (1 at 2.71 and 2 at 2.99 Å), 5 As (2 at 2.72 and 3 at 2.88 Å), 3 Pd (2 at 2.85 and 1 at 3.19 Å), 2 Ti at 3.34 and 3.44 Å and 2 Hf at 3.40 Å", "Hf2": "5 As (2 at 2.71, 2 at 2.81 and 1 at 2.86 Å), 3 Fe (1 at 2.76 and 2 at 3.02 Å), 3 Pd (2 at 2.91 and 1 at 3.10 Å) and 2 Hf at 3.40 Å", "Ti": "5 As (1 at 2.50, 2 at 2.64 and 2 at 2.66 Å), 3 Pd (2 at 2.98 and 1 at 2.99 Å), 3 Fe (2 at 3.07 and 1 at 3.30 Å) and 2 Hf at 3.34 and 3.44 Å", "Fe1": "4 As (2 at 2.44, 1 at 2.47 and 1 at 2.55 Å), 2 Fe at 2.46 Å and 3 Hf (1 at 2.71 and 2 at 3.02 Å)", "Fe2": "4 As (1 at 2.46, 2 at 2.48 and 1 at 2.57 Å), 2 Fe at 2.46 Å, 3 Hf (1 at 2.76 and 2 at 2.99 Å) and 2 Ti at 3.07 Å [FeAs₄ tetrahedron, angles 99 to 120°]", "Pd1": "4 As (1 at 2.49, 2 at 2.57 and 1 at 2.60 Å), 2 Pd at 2.90 Å, 3 Hf (2 at 2.91 and 1 at 3.19 Å) and 1 Ti at 2.99 Å", "Pd2": "4 As (2 at 2.56, 1 at 2.58 and 1 at 2.68 Å), 3 Hf (2 at 2.85 and 1 at 3.10 Å), 2 Pd at 2.90 Å and 2 Ti at 2.98 Å", "As1": "3 Fe (2 at 2.48 and 1 at 2.55 Å), 1 Pd at 2.49 Å, 1 Ti at 2.50 Å and 2 Hf at 2.81 Å", "As2": "1 Fe at 2.47 Å, 3 Pd (2 at 2.56 and 1 at 2.60 Å) and 3 Hf (2 at 2.71 and 1 at 2.88 Å)", "As3": "1 Fe at 2.46 Å, 3 Pd (2 at 2.57 and 1 at 2.68 Å), 2 Ti at 2.66 Å and 3 Hf (2 at 2.72 and 1 at 2.86 Å)", "As4": "3 Fe (2 at 2.44 and 1 at 2.57 Å), 1 Pd at 2.58 Å, 2 Ti at 2.64 Å and 2 Hf at 2.88 Å"}, "shortest_distances_of_other_pairs_Å": {"Ti–Ti": 3.79}, "lowest_mixture_of_other_formulas": [{"formula": "Hf3Pd4As4", "space_group": "Pm", "share_of_atoms": 0.449, "formation_energy_eV_per_atom": -0.847, "structure_is_from": "OQMD"}, {"formula": "Fe14As", "space_group": "P-1", "share_of_atoms": 0.195, "formation_energy_eV_per_atom": -0.029, "structure_is_from": "our own calculations"}, {"formula": "TiAs", "space_group": "P6_3/mmc", "share_of_atoms": 0.182, "formation_energy_eV_per_atom": -1.06, "structure_is_from": "the Materials Project"}, {"formula": "HfAs", "space_group": "P6_3/mmc", "share_of_atoms": 0.119, "formation_energy_eV_per_atom": -1.151, "structure_is_from": "the Materials Project"}, {"formula": "PdAs2", "space_group": "Pa-3", "share_of_atoms": 0.056, "formation_energy_eV_per_atom": -0.345, "structure_is_from": "the Materials Project"}], "energy_above_that_mixture_meV_per_atom": 37}, "structure": {"cell": {"a": 6.461, "b": 3.788, "c": 7.548, "beta": 91.54}, "sites": [["Hf", "1a", 0, 0, 0], ["Hf", "1b", 0.0969, 0.5, 0.367], ["Ti", "1a", 0.5038, 0, 0.8646], ["Fe", "1a", 0.9378, 0, 0.6439], ["Fe", "1b", 0.1612, 0.5, 0.7294], ["Pd", "1a", 0.4057, 0, 0.25], ["Pd", "1b", 0.706, 0.5, 0.1202], ["As", "1a", 0.3203, 0, 0.5693], ["As", "1a", 0.7982, 0, 0.336], ["As", "1b", 0.3, 0.5, 0.0357], ["As", "1b", 0.7702, 0.5, 0.7848]], "relaxed_in": "r²SCAN", "before_relaxation": {"source": "a calculated one from the Open Quantum Materials Database", "space_group": "Pm", "cell": {"a": 6.41, "b": 3.827, "c": 7.48, "beta": 90.19}, "sites": [["Hf", "1a", 0, 0, 0], ["Hf", "1b", 0.0834, 0.5, 0.3738], ["Ti", "1a", 0.5091, 0, 0.8659], ["Fe", "1a", 0.9268, 0, 0.6422], ["Fe", "1b", 0.1591, 0.5, 0.7354], ["Pd", "1a", 0.395, 0, 0.2532], ["Pd", "1b", 0.7027, 0.5, 0.121], ["As", "1a", 0.3051, 0, 0.5779], ["As", "1a", 0.7845, 0, 0.3421], ["As", "1b", 0.2987, 0.5, 0.0366], ["As", "1b", 0.773, 0.5, 0.7744]]}}, "notes_on_the_results": {"notes": ["Through its 5 As, Hf1 shares edges with 4 Hf, 2 Ti, 3 Fe and 3 Pd, and corners with 4 Ti, 3 Fe and 5 Pd. Through its 5 As, Hf2 shares edges with 4 Hf, 3 Fe and 3 Pd, and corners with 4 Ti, 3 Fe and 5 Pd. Through its 5 As, Ti shares edges with 2 Hf, 2 Ti, 3 Fe and 3 Pd, and corners with 8 Hf, 5 Fe and 3 Pd. Through its 4 As, Fe1 shares edges with 3 Hf, 1 Ti and 2 Fe, and corners with 3 Hf, 3 Ti, 2 Fe (Fe–As–Fe 102°) and 6 Pd. Through its 4 As, Fe2 shares edges with 3 Hf, 2 Ti and 2 Fe, and corners with 3 Hf, 2 Ti, 2 Fe (Fe–As–Fe 99°) and 6 Pd. Through its 4 As, Pd1 shares edges with 3 Hf, 1 Ti and 2 Pd, and corners with 5 Hf, 3 Ti, 6 Fe and 2 Pd (Pd–As–Pd 95°). Through its 4 As, Pd2 shares edges with 3 Hf, 2 Ti and 2 Pd, and corners with 5 Hf, 6 Fe and 2 Pd (Pd–As–Pd 96°).", "The formation energy is relative to hcp Hf, ω-Ti (lower in r²SCAN than its usual form), ferromagnetic bcc Fe, fcc Pd (ferromagnetic in r²SCAN, unlike the real metal; the moments lower that metal by about 10 meV per Pd atom) and black As (not its usual form).", "It has no gap, as the valence and conduction bands overlap, by at least 0.42 eV.", "With spin–orbit coupling it has no gap, as the valence and conduction bands, of both spins together, overlap by at least 0.38 eV. Without it there is none, as they overlap by at least 0.42 eV. The two overlaps come from different k-points, so a change in them needn't all be the coupling's."]}, "run_times": {"relaxation_and_ground_state": ["The learned potential PET-OMat, first guess at the structure, which DFT may not use (11 atoms): 12 s on 4 vCPUs (AMD EPYC).", "r²SCAN single point, 2 runs (11 atoms): 33 s (192 k-points, light settings) and 36 s (48 k-points, spin-polarised) on 4 vCPUs (Intel Xeon).", "r²SCAN single point, 18 runs (spin-polarised): from 21 s (11 atoms, 180 k-points, light settings) to 3.9 min (44 atoms, 120 k-points) on 16 vCPUs, summing to 23 min.", "r²SCAN relaxation, 5 runs (spin-polarised): from 51 s (22 atoms, 120 k-points, 5 steps) to 5.8 min (22 atoms, 5×5×5 k-mesh, 8 steps) on 16 vCPUs, summing to 12 min.", "r²SCAN single point with band energies, 3 runs (11 atoms, 480 k-points, spin-polarised): from 41 s (bands at 22 k-points) to 2.0 min (bands at 11 k-points) on 16 vCPUs, summing to 4.1 min.", "r²SCAN single point with density of states (11 atoms, 96 k-points, 768-point k-mesh for the density of states, spin-polarised): 55 s on 16 vCPUs (Intel Xeon).", "r²SCAN+SOC single point with density of states (11 atoms, 96 k-points, 768-point k-mesh for the density of states): 4.2 min on 16 vCPUs (Intel Xeon).", "r²SCAN+SOC single point with band energies (11 atoms, 96 k-points, bands at 19 k-points): 30 s on 16 vCPUs (AMD EPYC).", "Together these used 12 vCPU-hours."]}}